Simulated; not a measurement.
{"formula": "HfV4Mo5", "space_group": "P4/mmm", "property": "plasma frequency and Fermi velocity", "method": {"name": "r²SCAN", "program": "The DFT code and BoltzTraP2 26.3.1", "known_error": "In our tests on 28 metals, its plasma frequencies missed the measured ones by 13% in the median and were mostly too high, most of all in the magnets Fe and FeSn, at 1.7 and 2.6 times the measured."}, "notes": ["BoltzTraP2 interpolated the bands from 2189 irreducible k-points. The sums over the Fermi surface are at 300 K, without spin–orbit coupling. The plasma frequency is Drude's, unscreened. All electrons are taken to have one mean free path λ, which isn't calculated. Correlations that make electrons heavier are left out."], "values": {"plasma_frequency_eV": 6.24, "rms_fermi_velocity_1e5_m_per_s": 5.11, "resistivity_times_mean_free_path_1e-16_ohm_m2": 7.09, "lowest_plasma_frequency_eV": 4.7, "highest_plasma_frequency_eV": 6.88, "resistivity_times_mean_free_path_along_best_axis_1e-16_ohm_m2": 5.82, "resistivity_times_mean_free_path_along_worst_axis_1e-16_ohm_m2": 12.6}, "structure": {"cell": {"a": 3.091, "c": 15.749}, "sites": [["Hf", "1a", 0, 0, 0], ["V", "2g", 0, 0, 0.2094], ["V", "2g", 0, 0, 0.4038], ["Mo", "1d", 0.5, 0.5, 0.5], ["Mo", "2h", 0.5, 0.5, 0.1168], ["Mo", "2h", 0.5, 0.5, 0.3076]], "relaxed_in": "r²SCAN", "starting_structure": "a calculated one from the Alexandria database"}, "ground_state": {"method": "r²SCAN", "program": "dft", "energy_above_hull_meV_per_atom": 75, "magnetic_order": "none"}, "notes_on_the_results": {"notes": ["The plasma frequency is 6.88 eV in the ab plane and 4.70 along c, with a root mean square of 6.24. On their own k-mesh, these sums have 0.86 states per eV and atom at the Fermi level.", "The resistivity times λ is 5.82 × 10⁻¹⁶ Ω m² in the ab plane and 12.6 along c, with a harmonic mean of 7.09."]}, "run_times": {"this_property": ["r²SCAN single point with band energies (10 atoms, 324 k-points, bands at 63 k-points): 15 s on 4 vCPUs (AMD EPYC).", "r²SCAN single point with band energies, 9 runs (10 atoms, 324 k-points): from 11 s (bands at 144 k-points) to 27 s (bands at 320 k-points) on 16 vCPUs (AMD EPYC), summing to 2.8 min.", "BoltzTraP2, band interpolation and Boltzmann transport, 5 runs (10 atoms, 15 bands): from 6 s (63 irreducible k-points) to 39 s (2,189 irreducible k-points) on 4 vCPUs (Intel Xeon), summing to 74 s.", "Together these used 50 vCPU-minutes."]}}